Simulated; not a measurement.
{"formula": "La2Ir4ZnSb3", "space_group": "P-4m2", "property": "plasma frequency and Fermi velocity", "method": {"name": "r²SCAN", "program": "The DFT code and BoltzTraP2 26.3.1", "known_error": "In our tests on 28 metals, its plasma frequencies missed the measured ones by 13% in the median and were mostly too high, most of all in the magnets Fe and FeSn, at 1.7 and 2.6 times the measured."}, "notes": ["BoltzTraP2 interpolated the bands from 654 irreducible k-points. The sums over the Fermi surface are at 300 K, without spin–orbit coupling. The plasma frequency is Drude's, unscreened. All electrons are taken to have one mean free path λ, which isn't calculated. Correlations that make electrons heavier are left out."], "structure": {"cell": {"a": 4.379, "c": 10.915}, "sites": [["La", "2g", 0, 0.5, 0.2599], ["Ir", "1a", 0, 0, 0], ["Ir", "1b", 0.5, 0.5, 0], ["Ir", "2g", 0, 0.5, 0.6293], ["Zn", "1c", 0.5, 0.5, 0.5], ["Sb", "1d", 0, 0, 0.5], ["Sb", "2g", 0, 0.5, 0.8639]], "relaxed_in": "r²SCAN", "starting_structure": "a calculated one from the Alexandria database"}, "values": {"plasma_frequency_eV": 3.12, "rms_fermi_velocity_1e5_m_per_s": 4.33, "resistivity_times_mean_free_path_1e-16_ohm_m2": 23.3, "lowest_plasma_frequency_eV": 2.1, "highest_plasma_frequency_eV": 3.52, "resistivity_times_mean_free_path_along_best_axis_1e-16_ohm_m2": 18.4, "resistivity_times_mean_free_path_along_worst_axis_1e-16_ohm_m2": 50.3}, "ground_state": {"method": "r²SCAN", "program": "dft", "energy_above_hull_meV_per_atom": 13, "magnetic_order": "none"}, "notes_on_the_results": {"notes": ["The plasma frequency is 3.52 eV in the ab plane and 2.10 along c, with a root mean square of 3.12. On their own k-mesh, these sums have 0.42 states per eV and atom at the Fermi level.", "The resistivity times λ is 18.4 × 10⁻¹⁶ Ω m² in the ab plane and 50.3 along c, with a harmonic mean of 23.3."]}, "run_times": {"this_property": ["r²SCAN single point with band energies (10 atoms, 256 k-points, bands at 50 k-points): 32 s on 4 vCPUs (AMD EPYC).", "r²SCAN single point with band energies, 6 runs (10 atoms, 256 k-points): from 16 s (bands at 105 k-points) to 42 s (bands at 320 k-points) on 16 vCPUs (AMD EPYC), summing to 3.0 min.", "BoltzTraP2, band interpolation and Boltzmann transport, 4 runs (10 atoms, 8 bands): from 4 s (50 irreducible k-points) to 10 s (654 irreducible k-points) on 4 vCPUs, summing to 24 s.", "Together these used 52 vCPU-minutes."]}}